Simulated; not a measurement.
{"formula": "V2SiO5", "space_group": "Fddd", "property": "electric field gradients and quadrupole couplings", "method": {"name": "r²SCAN+U (U = 1 eV on V)", "program": "dft", "known_error": "In our tests on 74 crystals, none a known magnet or with a U, 83 quadrupole couplings lay typically 10% from the measured ones, but small ones can be far off, and in four salts with nearly degenerate d orbitals Fe's Mössbauer splittings were mostly 1.6 to 3 times too large."}, "notes": ["The gradients are for atoms at rest. Vzz is the tensor's principal value of largest size. A coupling is the size of eQVzz/h, for the isotope's tabulated quadrupole moment Q (Stone, IAEA, INDC(NDS)-0833, 2021). A site's number counts its element's sites in the structure's order.", "The gradients are those of the magnetic state, whose order, uneven filling of the orbitals or slight distortion can give a site a gradient or an asymmetry that the structure's symmetry forbids. Where it makes a site's atoms differ, the largest is given. An NQR line leaves out the hyperfine field of that order, which would split it.", "The remaining notes are on the crystal's structure and ground state.", "In our tests on oxides, the gap in r²SCAN with a U missed measured ones by 0.5 eV on average, and was about as often too wide as too narrow.", "r²SCAN+U can choose the wrong magnetic order, or give one to a crystal that really has none.", "With a U, an order of the d orbitals can distort a crystal far more than it really does."], "caution": "The crystal's structure or ground state is in some doubt; see the notes after the results.", "structure": {"origin_choice": 2, "cell": {"a": 7.503, "b": 7.689, "c": 12.448}, "sites": [["V", "16c", 0, 0, 0], ["Si", "8b", 0.125, 0.125, 0.625], ["O", "8a", 0.125, 0.125, 0.125], ["O", "32h", 0.003, 0.0004, 0.3042]], "relaxed_in": "r²SCAN+U (U = 1 eV on V)", "starting_structure": "a calculated one from the Alexandria database"}, "values": {"sites": {"V": {"Vzz_1e21_V_per_m2": -8.17, "asymmetry": 0.66, "Vzz_axis": "at 78° to its shortest bond (to O)", "isotope": "51V", "quadrupole_coupling_size_MHz": 10.3, "highest_NQR_line_MHz": 2.1}, "Si": {"Vzz_1e21_V_per_m2": 1.11, "asymmetry": 0.03}, "O1": {"Vzz_1e21_V_per_m2": 2.72, "asymmetry": 0.23, "isotope": "17O", "quadrupole_coupling_size_MHz": 1.69, "highest_NQR_line_MHz": 0.5}, "O2": {"Vzz_1e21_V_per_m2": 5.42, "asymmetry": 0.59, "isotope": "17O", "quadrupole_coupling_size_MHz": 3.35, "highest_NQR_line_MHz": 0.95}}}, "ground_state": {"method": "r²SCAN+U", "program": "dft", "energy_above_hull_meV_per_atom": 0, "magnetic_order": "antiferromagnetic"}, "notes_on_the_results": {"notes": ["By Löwdin's projections, V's d orbitals hold 3.22 electrons, and dxy + dx²−y² − (dxz + dyz)/2 − dz² is −0.52, with z along the axis of Vzz. These counts move charge from anions to cations, so they compare only between sites with like neighbours, and to about 0.03 electron. A positive imbalance makes Vzz more positive, but uneven p orbitals, which aren't counted, often outweigh it.", "The remaining notes are on the crystal's structure and ground state.", "The crystal's relaxation began in space group I4_1/amd with 16 atoms in the primitive cell, and didn't keep that symmetry.", "The electrons with a U may settle in several states, and this is the lowest that a search found in this cell."]}, "run_times": {"this_property": ["r²SCAN+U single point with electric field gradients (16 atoms, 200 k-points, spin-polarised): 16 s on 16 vCPUs (AMD EPYC).", "r²SCAN+U single point (16 atoms, 200 k-points, spin-polarised): 19 s on 16 vCPUs (AMD EPYC).", "Together these used 9.3 vCPU-minutes."]}}